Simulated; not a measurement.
{"material": "amorphous SiO₂/largely crystalline HfO₂ with an oxide layer of 75% Y and 25% Ge", "family": "dipole layers between amorphous silica and largely crystalline hafnia", "design": {"dopant": "Y", "codopant": "Ge", "share": 25}, "added_cations_1e14_per_cm2": {"Ge": 1.81, "Y": 5.44}, "method": "Learned potentials made this structure. NEP89 quenched the two films, and PET-MAD relaxed them, and then, with every mass set to 25 u, melted the middle of the stack at 5000 K, held it at 3200 K for 4.5 ps, cooled it to 1400 K in 9 ps and then to 100 K, and relaxed it. r²SCAN at 500 eV (PAW, Γ point, dipole correction) then relaxed it for up to 12 steps, towards 0.12 eV/Å. Atoms tagged 0 stayed where the potentials put them, and those tagged 2 moved as one body. The undoped stacks' and crystalline oxides' values were calculated beforehand in the DFT code, with the same PAW files. A threshold shift is the vacuum step of a blank, which is the same stack with a layer of HfO₂, less this stack's.", "check_against_measurements": "This method missed its check: for six elements, differences between mean shifts were 0.32 V off, where 0.25 was allowed and predicting no change gives 0.44. That supports a large change's direction, and not its size. The other quantities are unchecked. No measured shift was compared for Ge. Measured with Y alone, in other stacks: −0.14 V for 0.1 nm of its oxide, and −0.22 V for 0.7 nm (Zheng et al., IEEE Transactions on Electron Devices, 2022).", "limits": "There is no silicon channel, gate metal or fixed charge, and the layer was put at the interface by hand. The potentials have no explicit long-range electrostatics. PET-MAD's energies favour large dipoles more than r²SCAN's do, so it probably exaggerates differences between layers. The slab's free faces can set its gap. The melt's height is fixed by an assumed volume for each oxide, which the added thickness mostly repeats.", "note": "This is one small glass. Its step scatters from glass to glass by 0.6 to 1.2 V, depending on the layer, so only the mean of many is a prediction. A state's shares are as the DFT code divides it among the atoms, and another division would give other shares.", "zero_of_the_shifts": "The blank only adds HfO₂ to HfO₂, which should shift nothing, yet its vacuum step lies 0.26 ± 0.05 V from that of the stack with no layer, for an unknown cause. So the zero of these shifts is unsure by about that much, and those from the blank were mostly more negative than the measured ones.", "threshold_shift_of_all_cells_V": {"mean": -0.322, "standard_error": 0.075, "cells": 128, "mean_from_the_stack_with_no_layer": -0.057}, "r2SCAN": {"vacuum_step_hafnia_less_silica_eV": -0.76, "slab_gap_eV": 4.315, "highest_filled_state_shares": {"O": 0.95, "Si": 0.0, "Hf": 0.05, "Y": 0.0, "Ge": 0.0}, "lowest_empty_state_shares": {"O": 0.45, "Si": 0.01, "Hf": 0.47, "Y": 0.04, "Ge": 0.02}, "threshold_shift_V": -1.626, "largest_force_left_eV_per_angstrom": 0.109, "dopants": {"Ge": {"effective_coordination_number": 4.51, "oxygen_bond_angstrom": 1.807, "share_of_its_oxygens_on_Si": 0.0, "share_of_its_oxygens_on_Hf": 0.78}, "Y": {"effective_coordination_number": 4.81, "oxygen_bond_angstrom": 2.23, "share_of_its_oxygens_on_Si": 0.52, "share_of_its_oxygens_on_Hf": 0.52}}, "Si_O_Si_bridges": 41, "oxygens_on_one_Si": 14, "O_O_bonds": 0}, "structure_from_the_learned_potentials": {"cell_angstrom": [10.5, 10.5, 29.0], "elements": "O Si Si Si O O O Si O O O Si Si O Si O Si Si Si O Si O O Si O O O Si Si O O O O O Si O O Si O O Si O O O O Si O O Si O O O O Si O Si O O O Si Si O O Si O O O O O O O O Hf O O Hf O O O O Hf O O Hf Hf O Hf O O O Hf O Hf O O O O O Hf O Hf O O O Hf O O Hf O O Hf Hf O O Hf O O O O Hf Hf O O O O Hf O Hf O O Hf O O O Hf O O O Hf O Hf O O Hf O O O Y Ge O O O Y O Y O O O Ge O Y O O Y Y", "tags": "111000111110010001101110010110011100010110000011001010110000011100100001212122111212211222111112212121112212111121222211221111222212112222221121111111111111111111111", "positions_angstrom": [[4.948, 2.253, 11.829], [5.641, 3.322, 10.81], [6.355, 7.426, 9.031], [1.159, 3.825, 5.85], [6.919, 7.622, 5.866], [6.469, 1.469, 6.087], [10.182, 4.053, 9.747], [4.186, 3.039, 16.536], [0.303, 0.7, 13.025], [7.57, 0.172, 10.976], [5.409, 8.481, 9.79], [8.874, 3.632, 6.175], [10.361, 4.846, 8.35], [5.892, 6.968, 12.711], [3.841, 4.795, 5.654], [1.033, 4.197, 7.436], [7.846, 0.888, 6.764], [7.068, 1.049, 9.75], [4.684, 9.913, 9.752], [4.77, 3.497, 5.255], [6.785, 6.11, 11.737], [9.862, 1.254, 9.744], [2.699, 1.13, 12.75], [8.081, 8.376, 6.749], [1.217, 0.791, 8.086], [1.169, 2.425, 11.138], [1.856, 8.238, 7.267], [9.398, 6.488, 13.555], [0.402, 0.058, 9.258], [8.982, 2.022, 6.469], [10.392, 9.069, 8.719], [6.941, 2.657, 10.105], [2.073, 6.345, 18.094], [8.357, 6.087, 12.281], [2.26, 1.358, 6.984], [3.602, 4.779, 7.253], [3.718, 9.927, 8.477], [10.147, 2.666, 10.582], [2.317, 4.683, 5.061], [9.137, 2.654, 11.831], [4.273, 0.877, 12.34], [7.567, 8.204, 8.309], [1.594, 2.268, 5.835], [10.159, 4.002, 5.224], [4.715, 6.122, 5.332], [6.066, 3.047, 6.138], [6.329, 4.483, 11.812], [5.524, 0.724, 9.425], [0.318, 7.854, 7.743], [0.245, 6.421, 8.516], [1.28, 10.336, 10.645], [8.157, 9.908, 6.208], [8.111, 4.26, 15.615], [4.162, 3.597, 8.195], [2.924, 2.938, 15.521], [0.87, 8.053, 14.932], [7.372, 3.883, 5.613], [3.384, 2.216, 7.796], [7.768, 0.681, 8.35], [3.17, 9.232, 7.101], [5.41, 7.195, 6.342], [4.448, 3.852, 9.8], [6.862, 6.401, 10.157], [1.351, 0.966, 11.827], [5.585, 6.609, 7.857], [2.811, 0.039, 6.207], [4.126, 10.188, 11.253], [9.612, 7.793, 6.622], [8.996, 4.578, 7.498], [4.389, 8.449, 6.41], [5.712, 3.369, 7.71], [8.275, 6.875, 14.705], [4.143, 0.004, 23.51], [6.411, 6.851, 16.658], [5.615, 0.005, 22.125], [2.987, 0.115, 19.764], [2.85, 8.761, 23.882], [8.135, 7.003, 21.931], [6.967, 1.727, 20.29], [6.986, 8.702, 20.173], [0.269, 1.766, 18.671], [8.139, 3.504, 21.932], [10.394, 5.103, 16.804], [4.143, 3.504, 23.513], [6.727, 5.257, 22.417], [7.04, 0.195, 18.199], [5.628, 1.577, 18.745], [5.61, 7.005, 22.123], [0.044, 1.754, 23.933], [0.043, 8.755, 23.936], [6.312, 0.596, 15.07], [1.777, 5.297, 20.326], [8.099, 3.611, 19.755], [5.429, 2.004, 16.31], [7.926, 5.524, 18.226], [2.89, 0.005, 21.924], [5.291, 8.753, 23.938], [2.195, 8.679, 19.987], [9.395, 3.504, 23.513], [4.614, 10.14, 18.745], [1.476, 5.259, 22.411], [9.139, 2.967, 18.021], [4.241, 1.773, 20.26], [1.749, 0.295, 18.183], [1.48, 1.756, 22.41], [0.359, 7.008, 22.12], [9.688, 4.884, 20.027], [6.73, 1.754, 22.418], [1.67, 1.774, 20.266], [9.7, 0.141, 18.184], [6.131, 8.805, 18.021], [8.454, 7.076, 19.848], [5.615, 3.505, 22.126], [4.245, 4.996, 19.556], [1.479, 8.757, 22.409], [0.364, 0.006, 22.119], [0.042, 5.256, 23.936], [5.288, 5.256, 23.939], [4.468, 4.658, 16.672], [3.031, 3.413, 19.817], [9.393, 7.005, 23.513], [8.141, 10.498, 21.932], [9.47, 1.768, 20.158], [5.694, 9.45, 16.143], [6.947, 5.373, 20.332], [8.701, 6.624, 16.728], [2.888, 3.507, 21.929], [9.398, 0.002, 23.512], [8.101, 5.257, 23.886], [8.104, 1.757, 23.888], [8.404, 10.469, 19.785], [2.848, 5.261, 23.882], [10.145, 6.827, 18.637], [1.373, 3.693, 18.425], [6.728, 8.755, 22.416], [2.883, 7.014, 21.927], [0.362, 3.507, 22.12], [2.851, 1.758, 23.881], [4.14, 7.006, 23.511], [5.292, 1.754, 23.939], [3.187, 6.814, 19.741], [8.13, 8.159, 17.957], [8.101, 8.754, 23.889], [5.842, 5.422, 18.184], [6.385, 3.46, 18.483], [4.902, 0.422, 13.734], [0.036, 2.337, 15.852], [0.419, 8.877, 18.238], [9.467, 3.595, 16.427], [1.437, 9.552, 15.067], [9.611, 8.825, 20.121], [7.451, 9.667, 14.149], [8.612, 0.414, 12.772], [4.902, 7.297, 18.778], [6.298, 7.862, 14.65], [10.345, 7.877, 16.218], [10.43, 7.755, 13.545], [2.01, 6.905, 15.006], [0.544, 5.288, 18.902], [7.582, 1.831, 14.066], [1.561, 1.149, 14.91], [3.762, 2.541, 18.034], [10.052, 5.056, 13.815], [2.129, 5.197, 16.18], [8.219, 3.832, 13.408]]}, "structure_after_r2SCAN": {"cell_angstrom": [10.5, 10.5, 29.0], "elements": "O Si Si Si O O O Si O O O Si Si O Si O Si Si Si O Si O O Si O O O Si Si O O O O O Si O O Si O O Si O O O O Si O O Si O O O O Si O Si O O O Si Si O O Si O O O O O O O O Hf O O Hf O O O O Hf O O Hf Hf O Hf O O O Hf O Hf O O O O O Hf O Hf O O O Hf O O Hf O O Hf Hf O O Hf O O O O Hf Hf O O O O Hf O Hf O O Hf O O O Hf O O O Hf O Hf O O Hf O O O Y Ge O O O Y O Y O O O Ge O Y O O Y Y", "tags": "111000111110010001101110010110011100010110000011001010110000011100100001212122111212211222111112212121112212111121222211221111222212112222221121111111111111111111111", "positions_angstrom": [[4.892, 2.182, 11.819], [5.583, 3.251, 10.804], [6.365, 7.404, 9.028], [1.159, 3.825, 5.85], [6.919, 7.622, 5.866], [6.469, 1.469, 6.087], [10.207, 4.029, 9.743], [4.1, 2.774, 16.453], [0.275, 0.602, 13.055], [7.56, 0.116, 10.954], [5.42, 8.451, 9.79], [8.874, 3.632, 6.175], [10.361, 4.846, 8.35], [5.858, 6.879, 12.6], [3.841, 4.795, 5.654], [1.033, 4.197, 7.436], [7.846, 0.888, 6.764], [7.058, 1.016, 9.749], [4.685, 9.876, 9.748], [4.77, 3.497, 5.255], [6.768, 6.003, 11.668], [9.866, 1.254, 9.71], [2.678, 1.02, 12.773], [8.081, 8.376, 6.749], [1.217, 0.791, 8.086], [1.139, 2.384, 11.198], [1.856, 8.238, 7.267], [9.34, 6.259, 13.48], [0.402, 0.056, 9.256], [8.982, 2.022, 6.469], [10.392, 9.069, 8.719], [6.898, 2.615, 10.103], [1.967, 6.07, 17.993], [8.336, 5.95, 12.176], [2.26, 1.358, 6.984], [3.602, 4.779, 7.253], [3.718, 9.927, 8.477], [10.139, 2.639, 10.587], [2.317, 4.683, 5.061], [9.092, 2.564, 11.795], [4.247, 0.793, 12.348], [7.567, 8.204, 8.309], [1.594, 2.268, 5.835], [10.159, 4.002, 5.224], [4.715, 6.122, 5.332], [6.066, 3.047, 6.138], [6.263, 4.402, 11.797], [5.518, 0.687, 9.42], [0.318, 7.854, 7.743], [0.245, 6.421, 8.516], [1.254, 10.317, 10.651], [8.157, 9.908, 6.208], [8.018, 3.99, 15.562], [4.162, 3.597, 8.195], [2.848, 2.675, 15.43], [0.811, 7.768, 14.859], [7.372, 3.883, 5.613], [3.384, 2.216, 7.796], [7.768, 0.681, 8.35], [3.17, 9.232, 7.101], [5.41, 7.195, 6.342], [4.411, 3.824, 9.801], [6.862, 6.32, 10.096], [1.32, 0.916, 11.865], [5.585, 6.609, 7.857], [2.811, 0.039, 6.207], [4.102, 10.132, 11.234], [9.612, 7.793, 6.622], [8.996, 4.578, 7.498], [4.389, 8.449, 6.41], [5.712, 3.369, 7.71], [8.189, 6.603, 14.614], [4.011, -0.305, 23.395], [6.3, 6.588, 16.564], [5.483, -0.304, 22.01], [2.871, -0.177, 19.639], [2.718, 8.453, 23.767], [8.003, 6.694, 21.815], [6.851, 1.412, 20.175], [6.868, 8.412, 20.053], [0.145, 1.462, 18.534], [8.006, 3.195, 21.816], [10.29, 4.819, 16.717], [4.011, 3.196, 23.397], [6.595, 4.948, 22.301], [6.935, -0.086, 18.058], [5.512, 1.285, 18.645], [5.478, 6.697, 22.007], [-0.088, 1.445, 23.818], [-0.089, 8.447, 23.82], [6.325, 0.355, 15.067], [1.652, 5.005, 20.217], [7.974, 3.319, 19.658], [5.349, 1.748, 16.24], [7.81, 5.234, 18.123], [2.758, -0.303, 21.809], [5.159, 8.444, 23.823], [2.078, 8.387, 19.856], [9.263, 3.195, 23.398], [4.501, 9.849, 18.623], [1.344, 4.95, 22.296], [8.992, 2.679, 17.942], [4.118, 1.472, 20.149], [1.652, 0.013, 18.029], [1.348, 1.448, 22.294], [0.227, 6.699, 22.005], [9.559, 4.603, 19.931], [6.598, 1.446, 22.303], [1.549, 1.467, 20.132], [9.59, -0.171, 18.063], [6.013, 8.512, 17.916], [8.347, 6.78, 19.749], [5.483, 3.197, 22.01], [4.115, 4.701, 19.457], [1.347, 8.448, 22.293], [0.232, -0.303, 22.004], [-0.091, 4.947, 23.82], [5.156, 4.947, 23.823], [4.386, 4.383, 16.588], [2.902, 3.116, 19.71], [9.261, 6.696, 23.397], [8.009, 10.19, 21.817], [9.366, 1.451, 20.041], [5.594, 9.193, 16.03], [6.816, 5.078, 20.215], [8.596, 6.338, 16.644], [2.756, 3.198, 21.813], [9.266, -0.306, 23.396], [7.969, 4.948, 23.771], [7.972, 1.448, 23.772], [8.295, 10.169, 19.667], [2.716, 4.952, 23.766], [10.032, 6.533, 18.532], [1.248, 3.409, 18.321], [6.596, 8.446, 22.3], [2.751, 6.706, 21.811], [0.23, 3.198, 22.005], [2.719, 1.449, 23.766], [4.008, 6.698, 23.396], [5.159, 1.446, 23.823], [3.072, 6.52, 19.638], [8.029, 7.879, 17.858], [7.969, 8.446, 23.773], [5.727, 5.138, 18.106], [6.262, 3.176, 18.403], [4.937, 0.318, 13.697], [-0.017, 2.021, 15.928], [0.328, 8.573, 18.148], [9.374, 3.312, 16.366], [1.396, 9.255, 14.998], [9.503, 8.527, 20.018], [7.425, 9.432, 14.091], [8.606, 0.201, 12.76], [4.789, 7.01, 18.691], [6.224, 7.64, 14.577], [10.266, 7.584, 16.122], [10.378, 7.512, 13.471], [1.942, 6.615, 14.921], [0.426, 4.994, 18.81], [7.61, 1.601, 14.072], [1.522, 0.858, 14.971], [3.644, 2.264, 17.932], [9.952, 4.812, 13.747], [2.025, 4.908, 16.094], [8.098, 3.638, 13.37]]}, "run_times": ["melt and quench of 2 cells with the learned potential PET-MAD, 64 runs (165 atoms): 2,286 to 6,324 s each on 4 vCPUs (AMD EPYC, Intel Xeon).", "r²SCAN relaxation, 128 runs (165 atoms): 93 to 1,275 s each on 16 vCPUs (AMD EPYC, Intel Xeon).", "HSE06 single point, 4 runs (165 atoms): 415 to 929 s each on 16 vCPUs (AMD EPYC, Intel Xeon)."]}